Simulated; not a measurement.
{"formula": "Na2LiTlCl4", "space_group": "Cmcm", "property": "refractive index and optical absorption", "method": {"name": "r²SCAN+rVV10 by independent particles, moved to HSE06's gap, without excitons, local fields, phonons or spin–orbit coupling", "program": "dft", "known_error": "In our tests on 54 crystals with direct gaps over 1.2 eV, it missed the refractive index measured below the gap by 3% on average, while Abbe numbers were about a quarter too high, and absorption near the edge was often only half the measured."}, "notes": ["If p, d or f levels of Tl form a band edge, spin–orbit coupling mixes them, which can brighten a weak or forbidden transition, though not one that parity forbids.", "The onsets share the error of HSE06's gap. In our tests on ten halides of Tl or Pb, HSE06 without spin–orbit coupling missed the measured gap by 0.3 eV on average, either way.", "In our tests on five halides of Tl or Pb, HSE06's gap with the coupling was 0.4 to 1.0 eV narrower than the measured one.", "Coordinates of k are in the reciprocal axes of the conventional cell.", "The remaining notes are on the crystal's structure and ground state.", "Without spin–orbit coupling, the gap in r²SCAN+rVV10 of a halide of Tl or Pb is typically about 10% too narrow.", "With spin–orbit coupling a gap in r²SCAN+rVV10 is usually too narrow, so it needn't be nearer the real one than the gap without."], "caution": "Some of these results are doubtful; see the notes after them.", "structure": {"cell": {"a": 4.008, "b": 13.733, "c": 13.674}, "sites": [["Na", "8f", 0, 0.3719, 0.048], ["Li", "4c", 0, 0.8411, 0.25], ["Tl", "4c", 0, 0.1141, 0.25], ["Cl", "4a", 0, 0, 0], ["Cl", "4c", 0, 0.429, 0.25], ["Cl", "8f", 0, 0.2594, 0.616]], "relaxed_in": "r²SCAN+rVV10", "starting_structure": "a calculated one from the Alexandria database"}, "values": {"refractive_index_at_long_wavelengths": 1.75, "electronic_permittivity": 3.08, "refractive_index_at_589_nm": 1.79, "refractive_index_at_589_nm_by_polarisation": {"along a": 1.79, "along b": 1.8, "along c": 1.78}, "birefringence_at_long_wavelengths": 0.019, "birefringence_at_589_nm": 0.02, "abbe_number": 31, "onset_of_direct_absorption_at_1_per_μm_eV": 5.6, "onset_above_band_gap_eV": 0.35, "onset_of_direct_absorption_at_10_per_μm_eV": 5.65, "direct_absorption_at_589_nm_per_μm": 0, "efficiency_of_an_ideal_solar_cell_0.5_μm_thick_by_direct_absorption_percent": 0.0}, "ground_state": {"method": "r²SCAN+rVV10", "program": "dft", "energy_above_hull_meV_per_atom": 27, "magnetic_order": "none"}, "notes_on_the_results": {"notes": ["Every transition is moved up by 0.61 eV, which makes the least direct gap 5.60 eV, as in HSE06. The band gap in HSE06 is 5.25 eV, and without phonons nothing is absorbed between the two.", "The transition across r²SCAN+rVV10's least direct gap, at the zone-boundary point k = (0.5, 0.5, 0), is weak: its Kane energy 2|p|²/m is 0.77 eV, as a mean over polarisations (2.3 along a, 0.00 along b and 0.00 along c). The first transition at that point whose mean Kane energy is 1 eV or more lies 0.41 eV higher. But absorption is strong just above that gap, so the transition across the least direct gap doesn't describe the edge.", "The polarisations' onsets lie close together: their spread, from where one reaches 1 per μm to where all do, is 0.03 eV.", "Up to 13 eV, the mean ε₂, smoothed by 0.1 eV, has peaks of 4.5 at 6.7 eV and 4.5 at 10.2 eV.", "Spin–orbit coupling, which is left out, narrows the least direct gap by 0.38 eV, and may move the onsets by as much."]}, "run_times": {"this_property": ["HSE06 single point with band energies (16 atoms, 12 k-points, bands at 5 k-points): 26 s on 16 vCPUs (Intel Xeon).", "r²SCAN+rVV10 single point with independent-particle optics (16 atoms, 48 k-points, 24-point k-mesh for the optics, 132 bands, k·p interpolation between the k-points): 2.0 min on 4 vCPUs (Intel Xeon).", "r²SCAN+rVV10 single point with independent-particle optics (16 atoms, 48 k-points, 1 k-point for the optics, 40 empty bands): 16 s on 4 vCPUs (AMD EPYC).", "Together these used 16 vCPU-minutes."]}}